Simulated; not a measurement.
{"formula": "H2SeO3", "space_group": "P2_12_12_1", "property": "Bader charges", "method": {"name": "r²SCAN+rVV10, with Bader's analysis of the density", "program": "our DFT code", "known_error": "In our tests on over 100 crystals, our DFT code's and VASP's mean charges of an element differed by 0.01 e in the median, and by about 0.3 e at most, in perchlorates, where our DFT code's match a calculation with all the electrons."}, "notes": ["A Bader charge is not an oxidation state: in a salt it's usually smaller, and in an alloy it also counts how the atoms share the space.", "Our own script averages the atoms' charges, and gives any maximum of the density on a bond between two like atoms of a non-metal or metalloid to those atoms.", "The remaining notes are on the crystal's structure and ground state.", "In a crystal of molecules, the gap in r²SCAN+rVV10 was typically 35 to 45% narrower than by G₀W₀ in our tests."], "structure": {"cell": {"a": 5.063, "b": 5.756, "c": 8.999}, "sites": [["H", "4a", 0.06, 0.0548, 0.3682], ["H", "4a", 0.0953, 0.822, 0.7016], ["Se", "4a", 0.1374, 0.5057, 0.5399], ["O", "4a", 0.109, 0.8006, 0.5899], ["O", "4a", 0.1111, 0.8779, 0.8719], ["O", "4a", 0.1223, 0.5781, 0.1697]], "relaxed_in": "r²SCAN+rVV10", "starting_structure": "a calculated one from the Materials Project"}, "values": {"mean_charges_e": {"H": 0.65, "Se": 2.13, "O": -1.14}, "mean_basin_volumes_Å3": {"H": 1.5, "Se": 14.5, "O": 16.0}}, "ground_state": {"method": "r²SCAN+rVV10", "program": "our DFT code", "energy_above_hull_meV_per_atom": 0, "magnetic_order": "none"}, "run_times": {"this_property": ["Our DFT code, r²SCAN+rVV10 single point with Bader charges (24 atoms, 150 k-points): 15 s on 16 vCPUs (AMD EPYC)."]}}